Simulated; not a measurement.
{"formula": "AgCu2PS4", "space_group": "Pmn2_1", "property": "point defect", "of": {"defect": "Cu on Ag's site"}, "method": {"name": "r²SCAN supercell at one k-point, searched from several starting structures in PBEsol, corrected for its size, and set against HSE06's band edges", "program": "VASP 6.6.1, with our DFT code for the band edges and the permittivity, and pydefect 0.10.1 for the correction", "known_error": "This sort of defect wasn't checked systematically, but donors' levels deeper than 0.1 eV were 0.4 eV from measured ones on average, and anion vacancies' 0.6 eV; formation energies were 0.5 eV off for Schottky and Frenkel pairs, nearly all in halides, and a like calculation of neutral oxygen vacancies was 0.8 eV off."}, "notes": ["Charges from +2 to −2 were calculated, in a supercell of 64 atoms whose images lie 11.6 Å apart. There, at one mean-value k-point, away from Γ, VASP relaxed 14 defect structures with PBEsol, and then, with r²SCAN, the best at each charge that the defect held. A relaxation stops, often at its first step in the second functional, once it is predicted to gain under 4 meV more in the first or 8 meV in the second, and that gain is counted. One that runs out of steps may have up to 50 meV left. The size correction (after Kumagai and Oba) uses a static permittivity of 9.3 to 9.8 by axis.", "Where Cu has a partly filled d or f shell, its levels are less sure, since r²SCAN misplaces such a shell.", "The remaining notes are on the crystal's structure and ground state.", "r²SCAN puts Cu's and Ag's filled d levels too high, so such a compound's gap is typically 0.6 to 1.1 eV too narrow, and can close."], "caution": "Some of these results are doubtful; see the notes after them.", "structure": {"cell": {"a": 7.634, "b": 6.267, "c": 6.176}, "sites": [["Ag", "2a", 0, 0.1481, 0], ["Cu", "4b", 0.2486, 0.3189, 0.501], ["P", "2a", 0, 0.813, 0.5087], ["S", "2a", 0, 0.1344, 0.5936], ["S", "2a", 0, 0.7789, 0.1741], ["S", "4b", 0.2204, 0.6624, 0.6334]], "relaxed_in": "r²SCAN", "starting_structure": "a calculated one from the Materials Project"}, "values": {"host_band_gap_eV": 2.42, "stable_charges": [0], "further_charges_may_be_stable": true, "transition_levels": [], "formation_energy_with_fermi_level_at_valence_band_top_eV": {"0": 0.16}, "formation_energy_with_fermi_level_in_mid_gap_eV": 0.16, "growth_for_these_energies": {"favours_the_defect": "most", "chemical_potentials_from_elements_at_0_K_eV": {"Cu": -0.27, "Ag": 0.0}, "in_equilibrium_with": ["solid Cu₃PS₄ from the Materials Project"]}, "opposite_growth": {"chemical_potentials_from_elements_at_0_K_eV": {"Cu": -0.29, "Ag": 0.0}, "in_equilibrium_with": ["solid Ag₃PS₄ from the Materials Project"], "adds_to_formation_energy_eV": 0.02}}, "ground_state": {"method": "r²SCAN", "program": "our DFT code", "energy_above_hull_meV_per_atom": 0, "magnetic_order": "none"}, "notes_on_the_results": {"notes": ["Aligned by the mean electrostatic potential, HSE06's valence-band top lies 0.68 eV below r²SCAN's, and its conduction-band bottom 0.20 eV above r²SCAN's, whose gap is 1.53 eV with the supercell's settings. Unless it is said below, a deep level stays put while those edges move, so its depth changes by that edge's shift.", "At a charge of 0, it has 4 S at 2.33 to 2.43 Å, where Ag had 4 S at 2.51 to 2.58 Å. At a charge of −2, it has 4 S at 2.23 to 2.32 Å, where Ag had 4 S at 2.51 to 2.58 Å.", "The following capture's numbers are only for information, and aren't settled, since the energy of one of its two charges isn't. At a charge of −2 the defect can capture a hole from the valence-band top, which frees 2.24 eV. The atoms then move, by 4.2 amu^½ Å in mass-weighted distance, and give 0.43 eV to phonons, so the emission peaks at 1.81 eV. Of that relaxation, 0.03 eV is the correction for the cell's size, mostly for the ions' polarisation beyond it. The motion and its forces are only those within the cell. By the forces that set off that motion, the phonons' mean energy is 31 meV, and so the Huang–Rhys factor is 14. That makes the band 0.27 eV wide at half its height in the cold, and 0.37 eV at 300 K. The two states' parabolas cross 1.9 eV up, which is the classical barrier to capture without light. Any error in HSE06's gap passes into these energies. This capture is at the level (−1/−2), 2.24 eV above the valence-band top and 0.18 eV below the conduction-band bottom. That isn't among the levels above, since the state at a charge of −1 misses being stable by 0.02 eV where it comes nearest. In that state, with one unpaired electron and 66% of the atoms' spin on two P and four S, it has 4 S at 2.29 to 2.33 Å, where Ag had 4 S at 2.51 to 2.58 Å.", "At a charge of −2, but for the move of the conduction-band bottom to HSE06's, electrons are bound hardly more deeply than in the perfect crystal, if at all, and may lie on the host. So that charge isn't counted. Whether a charge more negative than 0 is stable isn't known, since that turns on an energy that this method can't give.", "These numbers aren't settled, and are only for information. With the Fermi level at the valence-band top, the formation energy came out at 2.45 eV at a charge of −1 and 4.69 eV at −2. Counted from the valence-band top, the runs put the level (0/−2) at 2.26 eV.", "An electron that might trap itself beside it wasn't sought. Places off the site weren't searched at a charge of 0, and so small an ion may lie lower at one. Only the nearest neighbours are listed, so longer bonds may be left out. HSE06 often makes so wide a gap too narrow, by a few tenths of an eV or, in the widest, by over 2 eV, so levels may lie further from one edge or both than is given, and one just inside the true gap may be missed. The edges' error also passes into the formation energies of charged states, and of those with a shallow or localised carrier."]}, "run_times": {"this_property": ["Our DFT code, r²SCAN single point (16 atoms, 36 k-points): 14 s on 4 vCPUs (AMD EPYC).", "Our DFT code, HSE06 single point with band energies (16 atoms, 36 k-points, bands at 4 k-points): 96 s on 16 vCPUs (AMD EPYC).", "Our DFT code, r²SCAN single point with band energies (16 atoms, 64 k-points, bands at 4 k-points): 18 s on 4 vCPUs (AMD EPYC).", "Our DFT code, r²SCAN DFPT Γ-point phonons, permittivity and Born charges with their ground state (16 atoms, 54 k-points, 54-point k-mesh for the density and further k-points of its own for the field's response): 81 s on 16 vCPUs (AMD EPYC).", "pydefect, finite-size charge corrections, 17 runs: 2 s each on 4 vCPUs (Intel Xeon), summing to 34 s.", "Its runs, timed or not, include those on the perfect crystal, and any on an element, but not those behind its hull of competing phases."]}}